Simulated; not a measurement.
{"material": "A free film of wurtzite (P6₃mc) AlN with (0001) faces, 6 layers of cations thick, in a 2×2 cell, at its crystal's own lattice, with 2 × (Cl⁻ added on the polarisation's positive face and H⁺ added on its negative one) in the cell", "series": ["A free film of wurtzite (P6₃mc) AlN with (0001) faces, 6 layers of cations thick, in a 2×2 cell, at its crystal's own lattice. What changes is what cancels the polarisation's bound charge.", "A free film of wurtzite (P6₃mc) AlN with (0001) faces, 6 layers of cations thick, in a 2×2 cell, at its crystal's own lattice, with n × (Cl⁻ added on the polarisation's positive face and H⁺ added on its negative one) in the cell. What changes is the number n.", "A free film of a compound in the phase wurtzite (P6₃mc) with (0001) faces, 6 layers of cations thick, in a 2×2 cell, at its crystal's own lattice, with 2 × (Cl⁻ added on the polarisation's positive face and H⁺ added on its negative one) in the cell. What changes is the compound."], "method": "Plane-wave PAW DFT in VASP 6.6.1, with static nuclei and a 600 eV cutoff, on a neutral periodic film of Al24N24Cl2H2 with 14 Å of vacuum and a dipole correction. It was cut from the crystal's r²SCAN+rVV10 structure (indexed on a cell of 3.102, 3.102 and 4.970 Å at 90.0°, 90.0° and 120.0°), with a face of 6.203 × 6.203 Å at 60.0°. Energies are on a 3×3 k-mesh. Levels are on a 2×2 one with Γ, which can miss a band's edge, and so are HSE06's energies, as differences from r²SCAN+rVV10's. One-shot HSE06 is HSE06's energy and levels on r²SCAN+rVV10's orbitals, without self-consistency. There is no vibrational energy, substrate or electrode. The learned potential PET-MAD, with an electrostatic term of ours, relaxed 798 arrangements of a face on 1 cut of the crystal, with the inside held, and then 29 whole films. It also relaxed 1 start made from the forms that like films take at another thickness or strain, in a smaller cell or in a like compound. With steps from PET-MAD, r²SCAN+rVV10 relaxed 2 structures, and this is the lowest that keeps the phase. The others ended +0.03 eV from it. No larger cell was searched, and no other phase unless this film or a like one fell into it. Its cations were cut only as they can be in the face's smallest cell. Every atom was free, with no symmetry. The other functionals' values are single points on that structure and on its crystal's. By our own marks, a film keeps its phase if at most a twentieth of its middle layers' bonds break, as few are new, and as vectors they lie within 0.28 Å of the crystal's on average. A bond that moves by over 1.2 Å counts as broken.", "known_errors": ["We have no measured energy for this sort of ending.", "The crystals' ionisation energies in HSE06, one-shot or self-consistent, against 9 from photoemission on oxides and GaN: 7% off on average (our mark is 10%), and 3 are too large in size; the changes between them are 71% off (mark 50%), and 24 of 27 go the right way. This missed our marks.", "A search with twice the effort, from another seed, found a lower form, by over 0.02 J/m², in 3 of 34 films with an ending or moved ions that keep their phase. The largest gain was 0.09 J/m², or 8% of their mean surface energy.", "The records give the forms so found, but a film with no such start may have missed as much.", "With hydrogen on the faces, the levels depend on which of several nearly tied arrangements is lowest. In 33 of our first 94 watered films with several forms, those within 0.1 eV of each other differed by over 0.5 eV in the vacuum's step, and by up to 1.9 eV, or 30% of an ionisation energy.", "In PBEsol, Quantum ESPRESSO's energies for each area differ from VASP's by 1.1% on average, in 82 of our bare films.", "On average over the 39 of our bare AlN films that had both, one-shot HSE06 differs from self-consistent HSE06 by 0.2% in the energy for each area, +0.12 eV (+1.9%) in the ionisation energy and +0.01 eV (+0.3%) in the gap."], "doubts": ["Some of these results are doubtful; see the notes after them."], "thickness_at_the_crystal's_density_nm": 1.49, "r²SCAN+rVV10_phase": "Of the 48 bonds that its middle has as cut, it has broken 0, and it has made 0 new. As vectors they lie 0.12 Å from the crystal's. The coordination there is 3.9. So it keeps its phase.", "energies": {"about": "The film's energy over that of its crystal and the gases, for the area of its two faces, so it's their mean. The cell takes up 2 HCl, as free molecules at 0 K.", "excess_energy_J_per_m2": {"r²SCAN+rVV10": 1.032, "r²SCAN": 0.921, "PBEsol": 0.897, "LDA": 0.848, "one-shot HSE06": 0.897, "HSE06": 0.893, "spread_as_percent_of_the_main_value": 18}, "the_compound's_usual_phase": "wurtzite (P6₃mc)", "the_film's_energy_over_that_phase's_crystal_and_the_gases_meV_per_cation": {"r²SCAN+rVV10": 179.0, "r²SCAN": 159.7, "PBEsol": 155.5, "LDA": 147.0, "one-shot HSE06": 155.6, "HSE06": 154.7}, "energy_of_the_change_from_the_bare_film_eV": {"for": "each pair of charges", "r²SCAN+rVV10": -6.178, "r²SCAN": -6.052, "PBEsol": -5.646, "LDA": -5.955, "methods_agree_on_the_sign": "yes"}}, "r²SCAN+rVV10_stress": {"about": "The film's stress beyond its crystal's, as the mean of its two faces. It's positive where a face would shrink, and x is along the cell's first axis.", "excess_stress_N_per_m": {"xx": -3.78, "yy": -4.64, "xy": -0.03}}, "r²SCAN+rVV10_polarisation": {"the_crystal's_bound_charge_by_formal_charges": "2.84 e on each face of the cell (136 μC/cm²), positive on the top", "opposite_charge_of_the_moved_ions_e": 2, "cations'_mean_shift_against_the_anions_along_x_y_and_the_normal_A": {"in_the_crystal": [0.0, 0.0, 0.588], "in_the_film's_middle": [0.0, 0.0, 0.456]}, "about_that_shift": "The film's is the crystal's, plus the mean change in each middle cation's offset from the centre of the 5 anions that are its nearest in the unstrained crystal.", "that_shift_in_the_middle_along_the_crystal's_as_percent_of_it": 77}, "levels_eV": {"the_top's_vacuum_over_the_bottom's": {"r²SCAN+rVV10": -1.12, "r²SCAN": -1.11, "PBEsol": -0.81, "LDA": -0.88, "HSE06": -1.1}, "about_the_edges": "Against the vacuum beside each face. The film's own edges are its last filled and first empty levels, wherever in the film they lie. The crystal's edges are those of the bulk, placed by the mean potential at the middle layers' cations, so they leave out surface states and confinement.", "the_film's_own_edges": {"r²SCAN+rVV10": {"top": {"ionisation_energy": 3.97, "electron_affinity": 3.24}, "bottom": {"ionisation_energy": 5.06, "electron_affinity": 4.33}, "gap": 0.74}, "one-shot HSE06": {"top": {"ionisation_energy": 4.55, "electron_affinity": 3.09}, "bottom": {"ionisation_energy": 5.64, "electron_affinity": 4.18}, "gap": 1.47}, "HSE06": {"top": {"ionisation_energy": 4.46, "electron_affinity": 3.05}, "bottom": {"ionisation_energy": 5.56, "electron_affinity": 4.15}, "gap": 1.41}}, "the_crystal's_edges": {"r²SCAN+rVV10": {"top": {"ionisation_energy": 6.26, "electron_affinity": 1.35}, "bottom": {"ionisation_energy": 7.35, "electron_affinity": 2.44}, "gap": 4.91}, "one-shot HSE06": {"top": {"ionisation_energy": 6.82, "electron_affinity": 1.23}, "bottom": {"ionisation_energy": 7.91, "electron_affinity": 2.32}, "gap": 5.6}, "HSE06": {"top": {"ionisation_energy": 6.78, "electron_affinity": 1.14}, "bottom": {"ionisation_energy": 7.88, "electron_affinity": 2.24}, "gap": 5.64}}, "a_triplet's_energy_over_this_state_in_r²SCAN+rVV10": "about 4.3. "}, "r²SCAN+rVV10_structure": {"about": "Coordinations are Hoppe's effective ones, with their weighted bond lengths. An anion's charge is Bader's, with its hydrogens'. A face's anions are those down to 1.2 Å under its outer layer of cations.", "space_group_within_0.05_A": "P1", "its_cut_leaves_two_like_faces": false, "the_crystal": {"coordination": 4.0, "bond_A": 1.888, "bader_charge_e": 2.42, "anions": ["8 N on 4 cations at 1.89 Å, -2.42 e"]}, "layers_of_cations_from_the_top": {"coordination": [3.7, 3.8, 3.9, 3.9, 3.9, 3.8], "bond_A": [1.925, 1.866, 1.868, 1.87, 1.868, 1.858], "bader_charge_e": [2.41, 2.42, 2.42, 2.42, 2.42, 2.42]}, "spacings_between_them_A": [2.403, 2.439, 2.43, 2.436, 2.411], "their_changes_from_the_crystal's_percent": [-3.3, -1.8, -2.2, -2.0, -3.0], "each_face's_anions_and_any_foreign_ones_inside": {"top": ["1 Cl on 1 cation at 2.15 Å, -0.83 e", "1 Cl on 2 cations at 2.40 Å, -0.83 e", "4 N on 4 cations at 1.89 Å, -2.41 e"], "bottom": ["2 N on 3 cations at 1.79 Å, -2.36 e", "2 NH on 3 cations at 1.89 Å, -1.63 e"]}, "cell_A": [[6.203, 0.0, 0.0], [3.102, 5.372, 0.0], [0.0, 0.0, 29.9]], "fractional_positions": {"Cl": "0.6384 0.7275 0.7660; 0.9650 0.0735 0.7571", "Al": "0.1546 0.1615 0.6951; 0.6879 0.1614 0.6950; 0.6641 0.6761 0.6945; 0.1694 0.6649 0.6790; 0.3422 0.3199 0.6114; 0.8328 0.3385 0.6106; 0.3400 0.8361 0.6101; 0.8281 0.8361 0.6099; 0.1710 0.6633 0.5296; 0.1685 0.1665 0.5290; 0.6689 0.1672 0.5289; 0.6686 0.6659 0.5284; 0.8393 0.8312 0.4485; 0.8384 0.3310 0.4482; 0.3330 0.8334 0.4470; 0.3338 0.3335 0.4469; 0.6690 0.6662 0.3687; 0.6691 0.1656 0.3686; 0.1710 0.1648 0.3638; 0.1709 0.6648 0.3638; 0.8453 0.3278 0.2859; 0.8454 0.8276 0.2859; 0.3283 0.8362 0.2853; 0.3282 0.3362 0.2853", "N": "0.3412 0.3216 0.6830; 0.3357 0.8371 0.6746; 0.8311 0.8372 0.6745; 0.8283 0.3474 0.6743; 0.1722 0.6600 0.5996; 0.1673 0.1676 0.5943; 0.6692 0.1678 0.5942; 0.6679 0.6679 0.5928; 0.8387 0.8320 0.5143; 0.3335 0.8324 0.5137; 0.3354 0.3329 0.5134; 0.8364 0.3323 0.5133; 0.6703 0.6659 0.4335; 0.6706 0.1647 0.4332; 0.1685 0.1660 0.4315; 0.1683 0.6660 0.4314; 0.3427 0.8289 0.3517; 0.3427 0.3290 0.3517; 0.8301 0.3354 0.3509; 0.8302 0.8351 0.3507; 0.1710 0.1648 0.2740; 0.1712 0.6647 0.2739; 0.6698 0.1655 0.2683; 0.6698 0.6655 0.2683", "H": "0.6714 0.1651 0.2341; 0.6712 0.6644 0.2340"}}, "notes_on_the_results": {"doubts": ["By formal charges, the crystal's polarisation and any moved ions leave over 11 μC/cm² on each face. So its energy and stress include those of the field and the changed polarisation throughout it, and aren't its faces' own.", "The bare film that its change counts from is only metastable, 0.69 J/m² over one that has left the phase, in r²SCAN+rVV10."]}, "run_times": ["a crystal's r²SCAN+rVV10 relaxation in VASP, with steps from PET-MAD, 4 runs (2 to 4 atoms): 84 to 162 s each on 8 vCPUs (AMD EPYC).", "a search of the faces with the learned potential PET-MAD, 5 runs (12 to 52 atoms): 168 to 740 s each on 16 vCPUs (AMD EPYC, Intel Xeon).", "a film's r²SCAN+rVV10 relaxation in VASP, with steps from PET-MAD, 2 runs (52 atoms): 1,655 to 2,346 s each on 16 vCPUs (AMD EPYC).", "relaxations with the learned potential PET-MAD, 2 runs (52 atoms): 26 to 37 s each on 8 vCPUs (Intel Xeon).", "a film's single points in VASP, in r²SCAN+rVV10, r²SCAN, PBEsol and the LDA, with Bader's charges by critic2 (52 atoms): 1,540 s on 16 vCPUs (AMD EPYC).", "a film's r²SCAN+rVV10 single point in VASP, as a triplet (52 atoms): 1,340 s on 16 vCPUs (AMD EPYC).", "a film's one-shot HSE06 single point in VASP, after one in r²SCAN+rVV10 (52 atoms): 327 s on 16 vCPUs (AMD EPYC).", "a film's HSE06 single point in VASP, after one in r²SCAN+rVV10 (52 atoms): 1,157 s on 32 vCPUs (AMD EPYC).", "a crystal's single points in VASP, in r²SCAN+rVV10, r²SCAN, PBEsol and the LDA, with Bader's charges by critic2, 3 runs (4 to 16 atoms): 78 to 229 s each on 8 vCPUs (AMD EPYC).", "a crystal's one-shot HSE06 single point in VASP, after one in r²SCAN+rVV10, 2 runs (4 to 16 atoms): 73 to 93 s each on 8 vCPUs (AMD EPYC).", "a crystal's HSE06 single point in VASP, after one in r²SCAN+rVV10 (16 atoms): 180 s on 32 vCPUs (AMD EPYC).", "a crystal's HSE06 single point in VASP, after one in r²SCAN+rVV10 (4 atoms): 232 s on 16 vCPUs (AMD EPYC).", "a film's r²SCAN+rVV10 relaxation in VASP, with steps from PET-MAD, 2 runs (12 atoms): 295 to 1,958 s each on 8 vCPUs (AMD EPYC).", "a film's single points in VASP, in r²SCAN+rVV10, r²SCAN, PBEsol and the LDA, with Bader's charges by critic2 (12 atoms): 979 s on 8 vCPUs (AMD EPYC).", "a film's r²SCAN+rVV10 single point in VASP, as a triplet (12 atoms): 852 s on 8 vCPUs (AMD EPYC).", "a crystal's r²SCAN+rVV10 relaxation in VASP, with steps from PET-MAD (8 atoms): 309 s on 16 vCPUs (AMD EPYC).", "a molecule's r²SCAN+rVV10 relaxation in VASP, and its single points in the other functionals (2 atoms): 239 s on 16 vCPUs (AMD EPYC)."]}